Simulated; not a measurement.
{"formula": "MgVRhIr", "space_group": "F-43m", "property": "relaxed structure and formation energy", "method": {"name": "r²SCAN", "program": "dft", "known_error": "On magnetic metals in our tests, it missed measured formation enthalpies by 0.08 eV per atom and volumes by 2% on average. Its competing phases and elements may have used any of our builds. Put on one zero, their energies agreed within 0.13 meV per atom in nine of ten, but about one magnetic run in fifty ended in another state."}, "notes": ["A learned potential took the relaxation's first steps, and DFT finished it. No distortion of lower symmetry was looked for, except any that an order of spins or orbitals brings, so the crystal may be unstable against one.", "The values with spin–orbit coupling rest on a further run, with no atom moved and the spins started along c. All the others leave it out.", "The hull is built from a list of measured and predicted phases of these elements, in the same method. Most of those were relaxed by a learned potential and then loosely by DFT, which in a few left the potential's cell as it was.", "In our tests the cohesive energies of 22 transition metals missed by 0.4 eV per atom on average, and a compound carries its elements' errors in proportion.", "The states at the Fermi level are averaged over about 0.1 eV.", "Our list of phases has no other structure of this formula, so none was compared.", "r²SCAN can give a metal moments that are too large, or that the real one lacks, and can choose the wrong order."], "values": {"formation_energy_eV_per_atom": -0.482, "energy_above_hull_meV_per_atom": 78, "cohesive_energy_eV_per_atom": 5.22, "band_gap_eV": 0.0, "states_at_fermi_level_per_eV_per_atom": 0.89, "unenhanced_sommerfeld_coefficient_mJ_per_K2_per_mol_of_atoms": 2.11, "density_g_per_cm3": 10.96, "volume_Å3_per_atom": 14.03, "magnetic_order": "ferromagnetic", "kind_of_order_is_decided_in_this_method": true, "net_moment_μB_per_formula_unit": 1.0, "formation_energy_with_spin_orbit_eV_per_atom": -0.475, "band_gap_with_spin_orbit_eV": 0.0, "states_at_fermi_level_with_spin_orbit_per_eV_per_atom": 0.82, "dimensions_of_bonding": 3, "is_polar": false, "nearest_neighbours_Å": {"Mg–Ir": 2.63, "Mg–Rh": 2.63, "V–Rh": 2.63}, "neighbours": {"Mg": "4 Ir at 2.63 Å, 4 Rh at 2.63 Å and 6 V at 3.04 Å", "V": "4 Rh at 2.63 Å, 4 Ir at 2.63 Å and 6 Mg at 3.04 Å", "Rh": "4 Mg at 2.63 Å, 4 V at 2.63 Å and 6 Ir at 3.04 Å", "Ir": "4 Mg at 2.63 Å, 4 V at 2.63 Å and 6 Rh at 3.04 Å"}, "lowest_mixture_of_other_formulas": [{"formula": "Mg2VRh3", "space_group": "Cmmm", "share_of_atoms": 0.5, "formation_energy_eV_per_atom": -0.553, "structure_is_by_analogy": true}, {"formula": "VIr", "space_group": "Cmmm", "share_of_atoms": 0.25, "formation_energy_eV_per_atom": -0.605, "structure_is_from": "the Materials Project"}, {"formula": "Mg2VIr3", "space_group": "Cmmm", "share_of_atoms": 0.25, "formation_energy_eV_per_atom": -0.529, "structure_is_by_analogy": true}], "energy_above_that_mixture_meV_per_atom": 78}, "structure": {"cell": {"a": 6.077}, "sites": [["Mg", "4a", 0, 0, 0], ["V", "4b", 0.5, 0.5, 0.5], ["Rh", "4c", 0.25, 0.25, 0.25], ["Ir", "4d", 0.75, 0.75, 0.75]], "relaxed_in": "r²SCAN", "before_relaxation": {"source": "a calculated one from the Alexandria database", "space_group": "F-43m", "cell": {"a": 6.127}, "sites": [["Mg", "4a", 0, 0, 0], ["V", "4b", 0.5, 0.5, 0.5], ["Rh", "4c", 0.25, 0.25, 0.25], ["Ir", "4d", 0.75, 0.75, 0.75]]}}, "notes_on_the_results": {"notes": ["The formation energy is relative to hcp Mg, bcc V, fcc Rh and fcc Ir."]}, "run_times": {"relaxation_and_ground_state": ["The learned potential PET-OMat, first guess at the structure, which DFT may not use (4 atoms): 7 s on 4 vCPUs (AMD EPYC).", "r²SCAN single point, 7 runs: from 5 s (4 atoms, 8×8×8 k-mesh, light settings) to 71 s (16 atoms, 128 k-points, spin-polarised, light settings) on 4 vCPUs (Intel Xeon), summing to 3.0 min.", "r²SCAN single point, 2 runs (spin-polarised): 22 s (8 atoms, 2,048 k-points) and 2.2 min (16 atoms, 1,024 k-points) on 16 vCPUs (Intel Xeon).", "r²SCAN relaxation (4 atoms, 9×9×9 k-mesh, spin-polarised, 4 steps): 13 s on 4 vCPUs (Intel Xeon).", "r²SCAN relaxation, 3 runs (spin-polarised): from 8 s (8 atoms, 392 k-points, 4 steps) to 46 s (16 atoms, 200 k-points, 5 steps) on 16 vCPUs (Intel Xeon), summing to 67 s.", "r²SCAN single point with band energies, 3 runs (4 atoms, 16×16×16 k-mesh, spin-polarised): from 27 s (bands at 132 k-points) to 53 s (bands at 9 k-points) on 4 vCPUs (Intel Xeon), summing to 1.8 min.", "r²SCAN single point with density of states (4 atoms, 14×14×14 k-mesh, spin-polarised): 49 s on 4 vCPUs (Intel Xeon).", "r²SCAN+SOC single point with density of states (4 atoms, 14×14×14 k-mesh): 64 s on 16 vCPUs (Intel Xeon).", "Together these used 1.7 vCPU-hours."]}}